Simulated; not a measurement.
{"formula": "Ta6V5Ru", "space_group": "Immm", "property": "relaxed structure and formation energy", "method": {"name": "r²SCAN", "program": "dft", "known_error": "On magnetic metals in our tests, it missed measured formation enthalpies by 0.08 eV per atom and volumes by 2% on average. Its competing phases and elements may have used any of our builds. Put on one zero, their energies agreed within 0.13 meV per atom in nine of ten, but about one magnetic run in fifty ended in another state."}, "notes": ["A learned potential took the relaxation's first steps, and DFT finished it. No distortion of lower symmetry was looked for, except any that an order of spins or orbitals brings, so the crystal may be unstable against one.", "The values with spin–orbit coupling rest on a further run, with no atom moved and the spins started along c. All the others leave it out.", "The hull is built from a list of measured and predicted phases of these elements, in the same method. Most of those were relaxed by a learned potential and then loosely by DFT, which in a few left the potential's cell as it was.", "In our tests the cohesive energies of 22 transition metals missed by 0.4 eV per atom on average, and a compound carries its elements' errors in proportion.", "The states at the Fermi level are averaged over about 0.1 eV.", "A label such as Ta1 counts that element's sites, in the structure's order.", "The formation energy is relative to bcc Ta, bcc V and hcp Ru.", "Our list of phases has no other structure of this formula, so none was compared.", "r²SCAN can give a metal moments that are too large, or that the real one lacks, and can choose the wrong order."], "caution": "Some of these results are doubtful; see the notes after them.", "structure": {"cell": {"a": 4.473, "b": 6.337, "c": 13.378}, "sites": [["Ta", "4g", 0, 0.2501, 0], ["Ta", "8l", 0, 0.2504, 0.3341], ["V", "2b", 0, 0.5, 0.5], ["V", "4i", 0, 0, 0.1656], ["V", "4j", 0.5, 0, 0.3312], ["Ru", "2c", 0.5, 0.5, 0]], "relaxed_in": "r²SCAN", "before_relaxation": {"source": "a calculated one from the Alexandria database", "space_group": "Immm", "cell": {"a": 4.487, "b": 6.338, "c": 13.402}, "sites": [["Ta", "4g", 0, 0.2491, 0], ["Ta", "8l", 0, 0.2508, 0.3332], ["V", "2b", 0, 0.5, 0.5], ["V", "4i", 0, 0, 0.165], ["V", "4j", 0.5, 0, 0.3304], ["Ru", "2c", 0.5, 0.5, 0]]}}, "values": {"formation_energy_eV_per_atom": -0.124, "energy_above_hull_meV_per_atom": 73, "cohesive_energy_eV_per_atom": 6.57, "band_gap_eV": 0.0, "states_at_fermi_level_per_eV_per_atom": 1.18, "unenhanced_sommerfeld_coefficient_mJ_per_K2_per_mol_of_atoms": 2.79, "density_g_per_cm3": 12.62, "volume_Å3_per_atom": 15.8, "magnetic_order": "ferrimagnetic", "kind_of_order_is_decided_in_this_method": false, "net_moment_μB_per_formula_unit": 0.28, "formation_energy_with_spin_orbit_eV_per_atom": -0.133, "band_gap_with_spin_orbit_eV": 0.0, "states_at_fermi_level_with_spin_orbit_per_eV_per_atom": 1.18, "dimensions_of_bonding": 3, "is_polar": false, "nearest_neighbours_Å": {"Ta–V": 2.72, "Ta–Ru": 2.73}, "neighbours": {"Ta1": "6 V (2 at 2.72, 2 at 2.74 and 2 at 2.76 Å), 2 Ru at 2.74 Å and 6 Ta (4 at 3.15 and 2 at 3.17 Å)", "Ta2": "7 V at 2.72 to 2.76 Å, 1 Ru at 2.73 Å and 6 Ta (2 at 3.15, 1 at 3.16 and 3 at 3.17 Å)", "V1": "8 Ta (4 at 2.73 and 4 at 2.74 Å), 4 V at 3.15 Å and 2 Ru at 3.17 Å", "V2": "8 Ta (2 at 2.72, 4 at 2.74 and 2 at 2.76 Å) and 6 V (4 at 3.15 and 2 at 3.17 Å)", "V3": "8 Ta (2 at 2.72, 4 at 2.74 and 2 at 2.76 Å), 4 V (2 at 3.15 and 2 at 3.17 Å) and 2 Ru at 3.18 Å", "Ru": "8 Ta (4 at 2.73 and 4 at 2.74 Å) and 6 V (2 at 3.17 and 4 at 3.18 Å)"}, "lowest_mixture_of_other_formulas": [{"formula": "TaV2", "space_group": "P6_3/mmc", "share_of_atoms": 0.5, "formation_energy_eV_per_atom": -0.136, "structure_is_by_analogy": true}, {"formula": "Ta5Ru", "space_group": "C2/m", "share_of_atoms": 0.333, "formation_energy_eV_per_atom": -0.229, "structure_is_from": "Alexandria"}, {"formula": "Ta2V3Ru", "space_group": "R-3m", "share_of_atoms": 0.167, "formation_energy_eV_per_atom": -0.316, "structure_is_from": "Alexandria"}], "energy_above_that_mixture_meV_per_atom": 73}, "notes_on_the_results": {"notes": ["Another order lies about as low in the rougher runs, and the net moment is small, so the kind of order isn't decided.", "The TaV₂ in the mixture lies 15 meV per atom below a measured form, which is in space group Fd-3m (COD 1527465)."]}, "run_times": {"relaxation_and_ground_state": ["The learned potential PET-OMat, first guess at the structure, which DFT may not use (12 atoms): 10 s on 4 vCPUs (AMD EPYC).", "r²SCAN single point (12 atoms, 48 k-points, spin-polarised): 6.5 min on 4 vCPUs (Intel Xeon).", "r²SCAN single point (24 atoms, 96 k-points, spin-polarised, light settings): 1.8 min on 16 vCPUs (Intel Xeon).", "r²SCAN relaxation, 2 runs (spin-polarised): 29 s (12 atoms, 192 k-points, 5 steps) and 97 s (24 atoms, 120 k-points, 4 steps) on 16 vCPUs (Intel Xeon).", "r²SCAN single point, 12 runs (12 atoms, light settings): from 20 s to 3.2 min (both of those: 200 k-points, spin-polarised) on 4 vCPUs (Intel Xeon), summing to 17 min.", "r²SCAN single point, 19 runs (spin-polarised): from 8 s (12 atoms, 240 k-points, light settings) to 2.8 min (24 atoms, 120 k-points, light settings) on 16 vCPUs, summing to 20 min.", "r²SCAN single point with band energies (12 atoms, 576 k-points, bands at 220 k-points, spin-polarised): 50 s on 16 vCPUs (Intel Xeon).", "r²SCAN single point with density of states (12 atoms, 135 k-points, 1,080-point k-mesh for the density of states, spin-polarised): 23 s on 16 vCPUs (Intel Xeon).", "r²SCAN+SOC single point with density of states (12 atoms, 135 k-points, 1,080-point k-mesh for the density of states): 94 s on 16 vCPUs (Intel Xeon).", "Together these used 8.8 vCPU-hours."]}}